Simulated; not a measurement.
{"formula": "ZnSiP2", "space_group": "I-42d", "property": "the elastic constants, and the bulk, shear and Young's moduli", "method": {"name": "small strains, starting from the crystal as relaxed in BLYP", "program": "our DFT code", "run_in": "BLYP", "as_run": ["Our DFT code strained the relaxed crystal, in BLYP."], "in_general": "The cell is strained slightly along each independent direction, its atoms are relaxed, and the elastic constants are read from the stresses, in the ground state's own method and magnetic order. The moduli are Hill's means for a dense polycrystal at 0 K. They say how a perfect crystal gives at first, and nothing of when it yields or breaks. Our DFT code, VASP or ABINIT gives the forces and stresses, and our own scripts fit the constants to them. Outside our DFT code they also relax the atoms, and they correct VASP's stress for its cutoff."}, "notes": ["Our DFT code strained the relaxed crystal, in BLYP."], "values": {"bulk_modulus_in_GPa": 72, "shear_modulus_in_GPa": 53, "Young's_modulus_in_GPa": 128}, "structure": {"cell": {"a": 5.503, "c": 10.705}, "sites": [["Zn", "4a", 0, 0, 0], ["Si", "4b", 0, 0, 0.5], ["P", "8d", 0.2692, 0.25, 0.125]], "relaxed_in": "BLYP", "starting_structure": "a calculated one from the Open Quantum Materials Database"}, "notes_on_the_results": {"notes": ["Elastic constants in GPa (atoms relaxed under strains of about 1%, x along a and y in the plane of a and b): C₁₁ = 123, C₁₂ = 44.1, C₁₃ = 48.7, C₃₃ = 122, C₄₄ = 67.6, C₆₆ = 64.7.", "A polycrystal, by Hill's mean: bulk modulus 72.4 GPa, shear modulus 53.1 GPa, Young's modulus 128 GPa, Poisson's ratio 0.21."]}, "run_times": {"this_calculation": ["Our DFT code, BLYP relaxation in a fixed cell for the elastic constants, 4 runs (8 atoms, 147 k-points, 5 steps): 13 to 68 s each on 4 vCPUs, summing to 2.0 min."]}}